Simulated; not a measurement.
{"formula": "InGaO3", "space_group": "R-3", "property": "Raman spectrum", "method": {"name": "harmonic modes at Γ, from force constants, Born charges and Raman tensors by perturbation theory in r²SCAN, with Placzek's formula for a powder's areas at 532 nm and 300 K, off resonance", "program": "The DFT code, with our own scripts for the modes, their symmetries and their areas", "known_error": "In our tests on 40 insulators, half of 110 measured Raman lines were met within 1.4%, and nine in ten within 7%; the line of largest area was the one that is measured strongest in 8 of 10 crystals (whose spectra we took from memory), and no efficiency was set against a measured one."}, "notes": ["Strongest means of largest area. Widths aren't calculated, and a narrow line may stand taller.", "Only a few kinds of bond are examined in naming a mode's motion, so it may also stretch others.", "The remaining notes are on the crystal's structure and ground state.", "The gap of an oxide of Zn, Cd, In or tetravalent Sn in r²SCAN is often half the real one."], "caution": "Some of these results are doubtful; see the notes after them.", "values": {"lines_allowed_by_symmetry": 10, "strongest_line_cm-1": 660, "strongest_line_percent_of_area": 29, "strongest_line_efficiency_1e-9_per_cm_per_sr": 47, "total_efficiency_1e-9_per_cm_per_sr": 160, "lines": [{"frequency_cm-1": 137, "symmetry": "Ag", "area_percent_of_strongest": 43, "kinetic_energy_and_motion": "In 81%, Ga 18%"}, {"frequency_cm-1": 194, "symmetry": "Eg", "area_percent_of_strongest": 2, "kinetic_energy_and_motion": "In 85%"}, {"frequency_cm-1": 194, "symmetry": "Ag", "area_percent_of_strongest": 27, "kinetic_energy_and_motion": "Ga 82%, In 17%"}, {"frequency_cm-1": 262, "symmetry": "Eg", "area_percent_of_strongest": 34, "kinetic_energy_and_motion": "Ga 77%"}, {"frequency_cm-1": 298, "symmetry": "Eg", "area_percent_of_strongest": 15, "kinetic_energy_and_motion": "O 97%"}, {"frequency_cm-1": 389, "symmetry": "Eg", "area_percent_of_strongest": 37, "kinetic_energy_and_motion": "O 89%; stretches Ga–O"}, {"frequency_cm-1": 421, "symmetry": "Ag", "area_percent_of_strongest": 20, "kinetic_energy_and_motion": "O 99%"}, {"frequency_cm-1": 529, "symmetry": "Ag", "area_percent_of_strongest": 26, "kinetic_energy_and_motion": "O 99%; stretches Ga–O"}, {"frequency_cm-1": 638, "symmetry": "Eg", "area_percent_of_strongest": 38, "kinetic_energy_and_motion": "O 98%; stretches Ga–O"}, {"frequency_cm-1": 660, "symmetry": "Ag", "area_percent_of_strongest": 100, "kinetic_energy_and_motion": "O 100%; stretches Ga–O"}], "optical_modes_by_where_symmetry_allows_them": {"Raman": "5Ag + 5Eg", "infrared": "4Au + 4Eu"}, "mean_electronic_permittivity": 4.28}, "structure": {"cell": {"a": 5.226, "c": 14.113}, "sites": [["In", "6c", 0, 0, 0.1382], ["Ga", "6c", 0, 0, 0.3504], ["O", "18f", 0.0223, 0.3797, 0.9216]], "relaxed_in": "r²SCAN", "starting_structure": "a calculated one from the Alexandria database"}, "ground_state": {"method": "r²SCAN", "program": "dft", "energy_above_hull_meV_per_atom": 44, "magnetic_order": "none"}, "notes_on_the_results": {"notes": ["In the vibration at 660 cm⁻¹, with the largest move of an atom taken as 0.1 Å, the first-order changes of length include +0.05 to +0.08 Å for Ga–O (1.95 to 2.07 Å long, and changing most at 1.95) and −0.08 to −0.05 Å for In–O (2.11 to 2.27 Å long, and changing most at 2.11).", "With a least direct gap of only 2.60 eV in r²SCAN, the Raman strengths are rough, and in our test a gap of 1.2 eV gave ZnO the wrong strongest line. They grow fast as a gap narrows, so any error in the gap shows in them, and a laser of 2.33 eV that is near the real gap, or above it, gives other strengths, by resonance.", "A separate calculation of its harmonic spectrum, by frozen waves, found no imaginary mode at its own wavevectors.", "The remaining notes are on the crystal's structure and ground state.", "The crystal lies 44 meV per atom above another structure of this formula, a measured one (COD 4031807) in space group P6_3/mmc."]}, "run_times": {"this_property": ["r²SCAN DFPT Γ-point phonons, permittivity and Born charges with their ground state (10 atoms, 5×5×5 k-mesh, further k-points of its own for the field's response): 31 s on 16 vCPUs (AMD EPYC).", "r²SCAN DFPT Raman tensors and χ⁽²⁾ with their ground state (10 atoms, 5×5×5 k-mesh, further k-points of its own for the field's response): 86 s on 16 vCPUs (AMD EPYC).", "Together these used 31 vCPU-minutes."]}}